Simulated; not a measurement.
{"series": "O between the atoms in AlSb, at each charge, as a scatterer of heat", "what_changes": "the charge", "about": "These values are gathered from the members' own records, and the series may have further members that aren't given here. A pair of members is compared in the methods that have both. The methods disagree on it if two put it in opposite orders, each by more than any stated margin, and it's otherwise too close to tell if one is within that margin. Signs are counted likewise. A percentage is null where the mean size is within the margin. Agreement between methods doesn't show that they're right.", "quantities": [{"quantity": "the thermal resistivity that 1e20 defects per cm³ add at 300 K, in m K/kW", "methods_and_checks": ["Each value is from VASP's force constants in that method, our T-matrix for one defect, and phono3py's Boltzmann equation, with our own sum over the three lowest branches. HSE06 and PBEsol take part of their force constants from r²SCAN, so the three aren't independent. Scattering by free carriers is left out, and for dopants that give them the measured added resistivity is typically four times r²SCAN's. For other impurities r²SCAN's is typically off by a factor of 1.6, either way. Both missed our pass mark of 1.5. Defects nearly always lower the conductivity, so the tally of signs says little here."]}, {"quantity": "the fall in the conductivity, as a mean over directions, at 300 K with 1e20 defects per cm³, in per cent", "methods_and_checks": ["Each value is from VASP's force constants in that method, our T-matrix for one defect, and phono3py's Boltzmann equation, with our own sum over the three lowest branches. HSE06 and PBEsol take part of their force constants from r²SCAN, so the three aren't independent. Scattering by free carriers is left out, and for dopants that give them the measured added resistivity is typically four times r²SCAN's. For other impurities r²SCAN's is typically off by a factor of 1.6, either way. Both missed our pass mark of 1.5. Defects nearly always lower the conductivity, so the tally of signs says little here."]}]}